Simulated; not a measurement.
{"title": "the first reaction of F• near the Si–Si back bond of (*Si)₂SiCl₂, on Si(100)-(2×1), with one Cl on each dimer atom (after 1 Cl₂)", "sort": "an etchant's first reaction at a bond", "process": "chemical etching, by neutral molecules or atoms in a vacuum, with no ions, light or solvent", "equation": "the surface + F(g) → F (on the site's own Si49), with the surface's Si41–Si49 (the named bond) parted", "notation": "A star marks an atom that is bound to the rest of the solid, a dot a dangling bond, and (g) one molecule or atom in the gas.", "surface": "Si(100)-(2×1), with one Cl on each dimer atom. The surface had already been through (*Si)₂(*SiCl)SiCl + Cl₂(g) → (*Si)₂SiCl₂ + *SiCl₂. Each earlier step gave the lowest such product that a search found, whatever its barrier.", "molecules": ["F, fluorine atom"], "method": {"slab": "The slab was cut from the bulk crystal, with 7 atomic layers and an H-capped back. The lowest 2 layers and their H are held. For this record DFT relaxed all but the 32 held atoms of the slab's 82 (Si₅₆H₁₆Cl₁₀), in a periodic cell of 10.87 by 10.87 Å at 90° (1.18 nm²) that is 27.5 Å high.", "dft": "Plane-wave PAW DFT, with a cutoff of 570 eV (around which the plane waves fade out), a 2×2 mesh of k-points shifted from Γ by 0.5 and 0.5 of a step, Gaussian smearing of 0.01 eV and a dipole correction. Each gas is one molecule in a box, at the same cutoff. Structures were converged on r²SCAN+rVV10's own forces, to 0.03 eV/Å unless a doubt says otherwise, by our optimiser, in which a learned potential only chooses the next point. Each energy is then a single point with a search for lower electronic states, magnetic ones included. The values in HSE06-D3(BJ), rev-vdW-DF2 and RPBE are such single points on r²SCAN+rVV10's structures, and not those methods' own minima or saddles. RPBE has no dispersion term, so can put a state that dispersion binds, as it does a large adsorbed molecule, far too high. The values on a finer k-mesh are single points on the same structures.", "search": "Paths were searched with the potential PET-MAD (PET-MAD-S 1.6, learned from r²SCAN without spin), with D3(BJ) added. From 3 choices of reacting atoms it relaxed 80 poses with the bonds half made, tried to climb from 9 of them to saddles, and drove the bonds from 10 other starts, and found 9 paths, repeats included. The choices were of these sorts: at the reacting atom; at its neighbour. One of the lowest paths was then tried in DFT. A lower path, or another reaction altogether, may exist. Any barrier between the gas and the path's start wasn't searched for in DFT. Beside those counts, a second search from 26 new starts, with another learned potential, offered DFT no further path. Paths that begin after some other reaction were refused. That was so for 1 of the first search's tries, so another reaction may come first. DFT also relaxed an adsorbed form that an earlier search had met on this surface, for this step or another. That gave the adsorbed complex.", "clusters": "A value “on a cluster” is the slab's in HSE06-D3(BJ), plus the named method's less HSE06-D3(BJ)'s on H15Cl3FSi9, which is cut from each structure around the reacting atoms, with H on its 15 cut bonds. A gas is its own cluster. Those runs are the DFT code's, all-electron and scalar-relativistic, with the functionals in x2c-TZVPPall with added diffuse functions, and with no counterpoise correction. Whatever the cluster leaves out, such as most of a molecule's binding by dispersion, stays the hybrid's. As a test of the cut, the change from r²SCAN+rVV10 to HSE06-D3(BJ) in the reaction energy differs by 0.02 eV between cluster and slab, or 0% of that value.", "zero_point_terms": "They are harmonic, from the vibrations of 6 atoms at and around the reacting bonds, with all the others held.", "warnings": "The optimiser's points go through the program's interface for dynamics, which can warn of a trajectory's energy whenever the search jumps to an unrelated structure. A real change of electronic state at a given structure shows against its single point, and is then listed as a doubt."}, "known_errors": ["For five abstractions of H from silanes and germane by H or Br atoms in the gas, whose measured activation energies are 0.03 to 0.22 eV, r²SCAN+rVV10 and HSE06-D3(BJ) gave no barrier, and CCSD(T) on r²SCAN+rVV10's paths was 67% too low, so all missed our mark. The highest step of one atom's removal didn't predict the measured activation energies of eight whole etches of Si and SiO₂, and missed our mark. Three of those, all by halogens or their atoms, had a stage for which no path to a stable product was found, and the other five were off by 0.8 eV on average (about 80%).", "In a random 44 steps with a whole barrier, a harder search from another seed moved that by a mean 0.04 eV (3%), and lowered no highest saddle by over 0.05 eV, but in two it found only a barrier 0.3 or 0.5 eV (5 or 48%) higher. Of eight with a partial or stray path, it lowered one by 1.05 eV (75% of those barriers' mean). Of 11 with no barrier, it gave a saddle in one. ", "Energies are electronic ones, extrapolated to no smearing, with no zero-point, thermal or entropy terms and no spin–orbit coupling. They hold for this slab and coverage, and the slab's size wasn't varied for this case.", "A surface that earlier steps prepared may not be in its lowest form. ", "Only this bond was searched, so the etchant may react more easily at another. "], "doubts": ["Semilocal DFT spreads an unpaired electron too widely, which usually lowers a radical's barriers, and can remove them.", "Some of these results are doubtful; see the notes after them."], "reacting_bonds": {"mechanism_searched": "A search for the cleavage of just this bond found no path from the whole etchant and surface. So this one asked only for the radical's binding to either of its atoms, and the equation tells what followed. A further try then did find a path for that cleavage, which has a record of its own.", "how_the_search_began": "at the reacting atom", "bonds_to_form": ["Si49–F83"]}, "outcome": "No barrier was found along this path. DFT followed it downhill to the reacted state. It starts 0.41 eV below the reactants apart, with the gas's nearest atom 3.2 Å from one of the surface's. The gas can also stay whole, as the adsorbed complex, and the barrier from that is unknown.", "values": [{"quantity": "barrier from the path's start to its end", "definition": "No saddle was found, in r²SCAN+rVV10. The other methods didn't test that.", "eV": {"r²SCAN+rVV10": 0.0}}, {"quantity": "adsorption energy", "definition": "The energy of the adsorbed complex less that of the reactants apart. It's negative where the gas binds, before it reacts. Only places near the reacting sites were searched.", "eV": {"r²SCAN+rVV10": -0.76, "HSE06-D3(BJ)": -0.46, "rev-vdW-DF2": -1.12, "RPBE": -0.8, "ωB97M-V on a cluster": -0.29, "r²SCAN+rVV10 on a finer k-mesh": -0.76}, "agreement": "The slab's 3 methods with dispersion agree on the sign, and span 0.66 eV, or 87% of r²SCAN+rVV10's value. RPBE, without dispersion, has the same sign as r²SCAN+rVV10.", "zero_point_term_to_add_eV": {"r²SCAN+rVV10": 0.01}}, {"quantity": "reaction energy", "definition": "The energy of the path's end less that of the reactants apart. It's negative where the step releases energy. The product is the minimum in which this path ends, and may not be the lowest.", "eV": {"r²SCAN+rVV10": -4.61, "HSE06-D3(BJ)": -4.33, "rev-vdW-DF2": -4.58, "RPBE": -4.03, "ωB97M-V on a cluster": -4.46, "r²SCAN+rVV10 on a finer k-mesh": -4.61}, "agreement": "The slab's 3 methods with dispersion agree on the sign, and span 0.28 eV, or 6% of r²SCAN+rVV10's value. RPBE, without dispersion, has the same sign as r²SCAN+rVV10.", "zero_point_term_to_add_eV": {"r²SCAN+rVV10": 0.07}}], "states": {"about": "All of these are r²SCAN+rVV10's, unless a key names another method. An atom's number is its place in the cell, and a bonded neighbour is any atom within about 1.3 times the sum of the covalent radii, which at a saddle can be a mere contact. Energies count from the surface before the step, with any arriving gas far away. Bader's charges are left out where their basins were doubtful, and on a slab with covalent bonds between like atoms, where their signs can mislead. Löwdin's are on another scale, and are too positive by the electrons that their orbitals miss, as their mean shows. Atoms' moments are Hirshfeld's. A slab's gap and edges are those of the whole thin slab at its k-points, surface states and underside included, so they aren't the material's own. Those points omit Γ, so they can overstate even the slab's gap, and serve only to compare states. The dipole is the whole cell's, and is positive where its positive end is on top.", "in_order": [{"state": "the surface before the step", "is": "a minimum", "bonded_neighbours_Å": {"Si49": "Cl73 2.04, Cl81 2.11, Si41 2.33, Si48 2.41"}, "loewdin_charges_e": {"Si49": 0.63, "mean of all atoms": 0.04}, "gap_eV": {"r²SCAN+rVV10": 1.61, "HSE06-D3(BJ)": 2.06}, "band_edges_from_the_vacuum_eV": {"r²SCAN+rVV10": {"highest_filled": -6.17, "lowest_empty": -4.56}, "HSE06-D3(BJ)": {"highest_filled": -6.51, "lowest_empty": -4.45}}, "dipole_e_Å": -0.63}, {"state": "the arriving gas", "is": "an atom of F", "bonded_neighbours_Å": {"F83": "none"}, "loewdin_charges_e": {"F83": 0.0, "mean of all atoms": 0.0}, "moments_muB": {"molecule": 1.0, "F83": 1.0}}, {"state": "the adsorbed complex", "is": "a minimum off the path, the lowest that was found with the gas whole, which may lie at another site", "energy_eV": -0.76, "lengths_Å": {"F83–Cl81": 2.22, "F83–Cl82": 2.82}, "bonded_neighbours_Å": {"Cl81": "Si49 2.13", "Cl82": "Si52 2.10, Si49 2.62", "F83": "none"}, "loewdin_charges_e": {"Cl81": 0.02, "Cl82": -0.08, "F83": -0.37, "mean of all atoms": 0.04}, "moments_muB": {"cell": -1.0, "F83": -0.57, "Cl81": -0.3}, "gap_eV": {"r²SCAN+rVV10": 0.55, "HSE06-D3(BJ)": 1.27}, "dipole_e_Å": -0.93, "other_bonds_since_the_reactants": "Si49–Cl82 formed"}, {"state": "the path's start", "is": "no minimum, but the point from which DFT's free relaxation began, as the potential's search placed it", "energy_eV": -0.41, "lengths_Å": {"Si49–F83": 4.38}}, {"state": "the path's end", "is": "a minimum", "energy_eV": -4.61, "lengths_Å": {"Si49–F83": 1.6}, "bonded_neighbours_Å": {"Si49": "F83 1.60, Cl81 2.03, Cl73 2.05, Si48 2.38", "F83": "Si49 1.60"}, "loewdin_charges_e": {"Si49": 1.09, "F83": -0.47, "mean of all atoms": 0.04}, "moments_muB": {"cell": 1.0, "Si41": 0.49}, "gap_eV": {"r²SCAN+rVV10": 0.8, "HSE06-D3(BJ)": 1.14}, "dipole_e_Å": -0.61, "other_bonds_since_the_reactants": "Si41–Si49 parted"}]}, "structures": {"about": "Positions in Å of the reacting groups and the atoms that hold them, with the vacuum along +z. The minima and saddles are r²SCAN+rVV10's. The slab is periodic in its plane, so two bonded atoms may be printed a cell apart.", "the path's start": "Si41 4.10 6.94 13.68; Si48 1.58 3.98 13.82; Si49 2.92 5.52 15.11; Cl73 1.38 6.09 16.30; Cl81 4.49 5.46 16.50; F83 3.10 7.82 18.83", "the path's end": "Si41 4.14 6.78 13.63; Si48 1.40 3.98 13.89; Si49 1.66 5.55 15.67; Cl73 -0.21 5.27 16.47; Cl81 2.80 6.01 17.28; F83 1.58 6.95 14.89"}, "notes_on_the_results": {"doubts": ["The layer is crowded, with a Cl of the reacting atom 2.93 Å from another atom's, and the energies include that strain or its relief.", "By the path's end, Si41–Si49 parted too. The search didn't ask for that, and the energies include it.", "The single point of the path's end, whose energy is the one used, lies 0.17 eV below the run that made its structure, so the two are probably in different electronic states."]}, "run_times": ["search for the lowest product with the learned potential PET-MAD and D3(BJ), 2 runs (82 to 83 atoms): 157 to 233 s each on 16 vCPUs (AMD EPYC, Intel Xeon).", "r²SCAN+rVV10 relaxation, with the learned potential PET-MAD choosing the steps, 12 runs (80 to 83 atoms): 18 to 1,071 s each on 16 vCPUs (AMD EPYC, Intel Xeon, Intel Xeon 6975P-C).", "r²SCAN+rVV10 single point, with a search for lower electronic states, 21 runs (80 to 83 atoms): 52 to 1,452 s each on 16 vCPUs (AMD EPYC, AMD EPYC 9755, Intel Xeon, Intel Xeon 6975P-C, Intel Xeon Platinum 8488C).", "r²SCAN+rVV10 relaxation of a molecule in the DFT code, with the learned potential PET-MAD choosing the steps, 2 runs (1 to 2 atoms): 10 to 19 s each on 8 vCPUs (AMD EPYC).", "r²SCAN+rVV10 single point of a molecule in the DFT code, with a search for lower electronic states, 3 runs (1 to 2 atoms): 13 to 42 s each on 8 vCPUs (AMD EPYC).", "relaxations with the learned potential PET-MAD and D3(BJ) (82 atoms): 205 s on 8 vCPUs (AMD EPYC).", "search for the step's paths with the learned potential PET-MAD and D3(BJ), 2 runs (83 atoms): 1,020 to 1,510 s each on 16 vCPUs (AMD EPYC, Intel Xeon).", "starts for a second search with the learned potential PET-MAD and D3(BJ), 2 runs (83 atoms): 174 to 257 s each on 8 vCPUs (AMD EPYC).", "searches for saddles and their ends with a learned potential, and not DFT, 2 runs (83 atoms): 45 to 81 s each on one shared H100.", "r²SCAN+rVV10 search for saddles and their ends in the DFT code, with the learned potential PET-MAD choosing the steps, 3 runs (83 atoms): 1,080 to 2,811 s each on 16 vCPUs (AMD EPYC, Intel Xeon).", "rev-vdW-DF2 single point of a molecule in the DFT code, with a search for lower electronic states (1 atoms): 17 s on 8 vCPUs (AMD EPYC).", "RPBE single point of a molecule in the DFT code, with a search for lower electronic states (1 atoms): 8 s on 8 vCPUs (AMD EPYC).", "HSE06-D3(BJ) single point of a molecule in the DFT code, with a search for lower electronic states (1 atoms): 10 s on 8 vCPUs (AMD EPYC).", "rev-vdW-DF2 single point, with a search for lower electronic states, 3 runs (82 to 83 atoms): 53 to 177 s each on 16 vCPUs (AMD EPYC, AMD EPYC 9755, Intel Xeon).", "RPBE single point, with a search for lower electronic states, 3 runs (82 to 83 atoms): 47 to 158 s each on 16 vCPUs (AMD EPYC, Intel Xeon Platinum 8488C).", "HSE06-D3(BJ) single point, with a search for lower electronic states, 2 runs (82 to 83 atoms): 465 to 556 s each on 16 vCPUs (AMD EPYC 9755, Intel Xeon 6975P-C).", "r²SCAN+rVV10 force constants by finite differences in the DFT code, 7 runs (82 to 83 atoms): 336 to 3,801 s each on 16 vCPUs (AMD EPYC, AMD EPYC 9755, Intel Xeon, Intel Xeon 6975P-C).", "r²SCAN+rVV10 force constants by finite differences in the DFT code (1 atoms): 24 s on 8 vCPUs (AMD EPYC).", "HSE06-D3(BJ) single point, with a search for lower electronic states (83 atoms): 20 s on one H100.", "rev-vdW-DF2 single points on 2 structures in the DFT code, with a search for lower electronic states, 2 runs (83 atoms): 288 to 428 s each on 16 vCPUs (Intel Xeon 6975P-C, Intel Xeon Platinum 8488C).", "RPBE single points on 2 structures in the DFT code, with a search for lower electronic states, 2 runs (83 atoms): 266 to 275 s each on 16 vCPUs (AMD EPYC 9755).", "HSE06-D3(BJ) single points on 2 structures in the DFT code, with a search for lower electronic states, 2 runs (83 atoms): 31 to 34 s each on one H100.", "r²SCAN+rVV10 single points on 2 structures in the DFT code, with a search for lower electronic states, 2 runs (83 atoms): 1,060 to 1,147 s each on 16 vCPUs (AMD EPYC 9755).", "single points of a molecule or a capped cluster in HSE06-D3(BJ), ωB97M-V, r²SCAN+rVV10, in a triple-zeta basis, in the DFT code, 7 runs (1 to 28 atoms): 3 to 246 s each on 8 vCPUs (AMD EPYC, AMD EPYC 9755).", "search for open lines to the bond with the learned potential PET-MAD and D3(BJ) (83 atoms): 757 s on 16 vCPUs (AMD EPYC).", "r²SCAN+rVV10 search for a direct attack in the DFT code, with the learned potential PET-MAD choosing the steps, 5 runs (83 atoms): 1,319 to 6,028 s each on 16 vCPUs (AMD EPYC, Intel Xeon).", "first guesses at the step's saddles with the learned potential PET-MAD and D3(BJ) (83 atoms): 142 s on 16 vCPUs (Intel Xeon).", "relaxations with a learned potential, and not DFT (83 atoms): 25 s on one shared H100.", "checks of the proposed structures with the learned potential PET-MAD and D3(BJ) (83 atoms): 22 s on 8 vCPUs (Intel Xeon).", "search for an intact product with the learned potential PET-MAD and D3(BJ) (83 atoms): 304 s on 16 vCPUs (AMD EPYC)."]}